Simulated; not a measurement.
{"property": "binding energies and charge levels of a defect pair", "host": "β-Ga₂O₃", "formula": "Ga2O3", "space_group": "C2/m", "defect": "Li on a site of Ga next to Zr on a site of Ga", "symbol": "Li_Ga–Zr_Ga", "method": "The defects' values and the gaps are calculated by DFT, and not measured. The main ones are the hybrid HSE06's, with PBE0's and r²SCAN's beside them where those were obtained. The program is the DFT code (and for some runs version 0.2.0), a plane-wave PAW code, at 420 eV, with one mean-value k-point in each supercell. In every functional the cell is held at r²SCAN's lattice, and the host's sites and the distances between them are r²SCAN's. At each charge r²SCAN relaxed many starts in the small cell (sites, bonds made or broken, spins and random moves), and the best of those in the main cell. HSE06 then relaxed the best few at the charges that might be stable, with further starts where a carrier might settle on one atom. PBE0, whose gap is wider, relaxed HSE06's lowest states again. Charged cells have Kumagai and Oba's correction (Phys. Rev. B 89, 195205), by our own code, with the static permittivity. Band edges are the perfect crystal's in the same functional, a hybrid's from a coarse mesh plus r²SCAN's change to a fine one, and they aren't shifted to the measured gap. As a check of the size, r²SCAN's lowest structures were relaxed again in the large cell. There is no spin–orbit coupling, dispersion term or vibrational energy. Each run's spin is collinear and fixed. Open shells with no net spin were tried only on dangling bonds in a covalent crystal, or where some moments had turned over by themselves. Holes on separate anions were mostly tried only with parallel spins, so their net spin is undecided.", "known_error": "Against 60 measured levels of pairs, most of them in Si and none a deep one in an oxide, this method's HSE06 missed by 0.09 eV on average and by at most 0.42, so close levels or spins may be in the wrong order, and 14 of the 60 came out metastable or at or beyond a band's edge. Against 18 measured binding energies HSE06 missed by 0.21 eV on average and by at most 0.74, nearly always binding too strongly. Other functionals' values weren't checked against measurements. Levels in wide-gap oxides and nitrides are probably less sure, since they move with the share of exact exchange. The large cell moved about 95% of r²SCAN's levels and bindings by 0.09 eV or less, though it tends to move a layered host's further. Searching 61 defects again, with three times the random moves, found a lower state in HSE06 for 5 of them, by 0.2 to 0.5 eV, and at 7 of 183 stable charges.", "definitions": "The two parts are nearest neighbours of their kinds of site, and an interstitial lies beside its partner or on an atom beside it. A binding energy is the separate parts' energy less the pair's, so it's positive where they attract. At a fixed charge the parts share it in the cheapest way that their counted states allow, which may leave a hole (h⁺) or an electron (e⁻) to the crystal. At a given Fermi level each has its own stable charge, and electrons come and go at that level. A neutral defect is the lowest of its neutral state and its charged ones with their carriers given to the crystal, at the band's edge or self-trapped. Each charge has the lowest sites, shape and spin that were found for it, so a level may join states on unlike sites. Levels are thermodynamic. Stable charges, structures and unlabelled values are HSE06's. A level at or just beyond an edge is of a localised state, and may lie inside the real gap, above all where HSE06's is too narrow. Another functional's values are for the same charges, from its own valence band, and may lie outside its own gap. They're left out where no such state was obtained in it, or its lowest isn't counted. A state isn't counted if a carrier has over 30% of its weight spread on the far half of the atoms, so shallow, hydrogen-like levels are missing, and such a donor or acceptor shows as charged across the gap. Nor is one in which the host breaks down at an extreme charge, by joining its anions with more holes than the parts bring or by further atoms leaving their sites, though most that have a milder charge's shape do count, as do most pairs with v_O at +2. Such states weren't searched in full. A state's energy is its cell's less the perfect cell's, with its electrons exchanged at the valence band's top and no reservoir for its atoms. Its nearest atoms are in Å from its middle. An atom's moment is the spin in its share of the cell, which can be a neighbour's dangling bond's. A small v is a vacancy.", "notes_with_values_in_HSE06_unless_they_name_another_method": ["Some of these results are doubtful; see the notes after them."], "band_gap_eV": {"HSE06": 4.18, "PBE0": 4.9, "r2SCAN": 3.03}, "binding_energies": {"at_fixed_charge": [{"reaction": "Li_Ga(+1) + Zr_Ga(+1) → Li_Ga–Zr_Ga(+2)", "binding_eV": {"HSE06": -0.17, "PBE0": -0.17, "r2SCAN": -0.19, "r2SCAN_in_the_large_cell": -0.19}}, {"reaction": "Li_Ga(0) + Zr_Ga(+1) → Li_Ga–Zr_Ga(+1)", "binding_eV": {"HSE06": 0.21, "PBE0": 0.21, "r2SCAN": 0.36, "r2SCAN_in_the_large_cell": 0.38}}, {"reaction": "Li_Ga(-1) + Zr_Ga(+1) → Li_Ga–Zr_Ga(0)", "binding_eV": {"HSE06": 0.77, "PBE0": 0.77, "r2SCAN": 0.83, "r2SCAN_in_the_large_cell": 0.83}}, {"reaction": "Li_Ga(-2) + Zr_Ga(+1) → Li_Ga–Zr_Ga(-1)", "binding_eV": {"HSE06": 1.19, "PBE0": 1.19, "r2SCAN": 1.19, "r2SCAN_in_the_large_cell": 1.17}}], "by_fermi_level_in_HSE06": [{"fermi_level": "the host's own trapped hole's", "reaction": "Li_Ga(+1) + Zr_Ga(+1) → Li_Ga–Zr_Ga(+2)", "doubt": "Undecided, since in HSE06 it would move by -0.8 eV with the rearranged states that aren't counted.", "binding_eV": {"HSE06": -0.17}}, {"fermi_level": "mid-gap", "reaction": "Li_Ga(-2) + Zr_Ga(+1) → Li_Ga–Zr_Ga(-1)", "binding_eV": {"HSE06": 1.19}}, {"fermi_level": "the conduction band's bottom", "reaction": "Li_Ga(-2) + Zr_Ga(+1) → Li_Ga–Zr_Ga(-1)", "binding_eV": {"HSE06": 1.19}}], "between_neutral_defects_in_HSE06": {"binding_eV": {"HSE06": 3.61}, "with_their_carriers_in_the_crystal": ["Zr_Ga(+1)"]}}, "stable_charges_in_HSE06": [2, 1, 0, -1], "charge_transition_levels": [{"transition": "(+2/+1)", "above_valence_band_eV": {"HSE06": 0.67, "PBE0": 1.05, "r2SCAN": -0.31, "r2SCAN_in_the_large_cell": -0.31}, "below_conduction_band_in_HSE06_eV": 3.52}, {"transition": "(+1/0)", "above_valence_band_eV": {"HSE06": 0.79, "PBE0": 1.18, "r2SCAN": 0.14, "r2SCAN_in_the_large_cell": 0.17}, "below_conduction_band_in_HSE06_eV": 3.4}, {"transition": "(0/-1)", "above_valence_band_eV": {"HSE06": 1.19, "PBE0": 1.57, "r2SCAN": 0.48, "r2SCAN_in_the_large_cell": 0.5}, "below_conduction_band_in_HSE06_eV": 2.99}], "parts_alone": {"Li_Ga": {"stable_charges_in_HSE06": [1, 0, -1, -2], "charge_transition_levels": [{"transition": "(+1/0)", "above_valence_band_eV": {"HSE06": 1.05, "PBE0": 1.44, "r2SCAN": 0.24, "r2SCAN_in_the_large_cell": 0.26}, "below_conduction_band_in_HSE06_eV": 3.13}, {"transition": "(0/-1)", "above_valence_band_eV": {"HSE06": 1.34, "PBE0": 1.73, "r2SCAN": 0.61, "r2SCAN_in_the_large_cell": 0.62}, "below_conduction_band_in_HSE06_eV": 2.84}, {"transition": "(-1/-2)", "above_valence_band_eV": {"HSE06": 1.61, "PBE0": 2.0, "r2SCAN": 0.84, "r2SCAN_in_the_large_cell": 0.84}, "below_conduction_band_in_HSE06_eV": 2.57}]}, "Zr_Ga": {"stable_charges_in_HSE06": [1], "charge_transition_levels": []}}, "states": [{"method": "HSE06", "charge": 2, "stable_for_fermi_levels_eV": [0.0, 0.67], "net_spin_μB": 3, "structure": "One Li lies on a 4-fold site of Ga, with 4 O at 1.83 to 1.93 Å. One Zr lies on a 6-fold site of Ga, with 6 O at 2.01 to 2.19 Å. Those two atoms are 3.34 Å apart. Its largest moments, in μB, are 0.93 on O, 0.87 on O and 0.82 on O.", "energy_eV": {"HSE06": 3172.921}, "of_which_Kumagai_Oba_correction_eV": 0.534, "nearest_atoms": ["Li 0.70 0.74 -1.33", "Zr -0.70 -0.74 1.33", "O -0.63 0.79 -0.07", "O 1.81 2.26 -1.04", "O 0.46 0.72 -3.22", "O 1.81 -0.81 -1.10", "O -1.01 0.84 2.53", "O -1.02 -2.40 2.48", "O 1.37 -0.80 1.44", "O -2.66 -0.83 0.59", "O -0.52 -2.33 -0.18"], "next_state_found": {"method": "HSE06", "higher_by_eV": {"HSE06": 0.01}, "net_spin_μB": 1, "structure": "One Li lies on a 4-fold site of Ga, with 4 O at 1.83 to 1.93 Å. One Zr lies on a 6-fold site of Ga, with 6 O at 2.01 to 2.19 Å. Those two atoms are 3.34 Å apart. Its largest moments, in μB, are 0.92 on O, 0.87 on O and -0.82 on O. With opposed moments it may be a broken-symmetry stand-in, in which case the true spin state and the gaps to other spins may differ."}}, {"method": "HSE06", "charge": 1, "stable_for_fermi_levels_eV": [0.67, 0.79], "net_spin_μB": 2, "structure": "One Li lies on a 4-fold site of Ga, with 4 O at 1.82 to 1.95 Å. One Zr lies on a 6-fold site of Ga, with 6 O at 2.03 to 2.17 Å. Those two atoms are 3.27 Å apart. Its largest moments, in μB, are 0.92 on O and 0.84 on O.", "energy_eV": {"HSE06": 3173.588}, "of_which_Kumagai_Oba_correction_eV": 0.123, "nearest_atoms": ["Li 0.71 0.71 -1.29", "Zr -0.71 -0.71 1.29", "O 1.77 -0.75 -1.09", "O -0.69 0.84 -0.07", "O 1.75 2.31 -1.04", "O 0.37 0.77 -3.21", "O 1.29 -0.75 1.66", "O -1.09 0.86 2.53", "O -1.10 -2.35 2.49", "O -2.72 -0.79 0.59", "O -0.58 -2.31 -0.17"], "next_state_found": {"method": "HSE06", "higher_by_eV": {"HSE06": 0.14}, "net_spin_μB": 2, "structure": "One Li lies on a 6-fold site of Ga, with 6 O at 1.96 to 2.16 Å. One Zr lies on a 6-fold site of Ga, with 6 O at 1.93 to 2.26 Å. Those two atoms are 2.98 Å apart. Its largest moments, in μB, are 0.91 on O and 0.78 on O."}}, {"method": "HSE06", "charge": 0, "stable_for_fermi_levels_eV": [0.79, 1.19], "net_spin_μB": 1, "structure": "One Li lies on a 4-fold site of Ga, with 4 O at 1.86 to 1.94 Å. One Zr lies on a 6-fold site of Ga, with 6 O at 1.92 to 2.29 Å. Those two atoms are 3.16 Å apart. Its largest moments, in μB, are 0.82 on O.", "energy_eV": {"HSE06": 3174.374}, "of_which_Kumagai_Oba_correction_eV": 0, "nearest_atoms": ["Li 0.02 -0.71 1.41", "Zr -0.02 0.71 -1.41", "O 1.11 0.79 1.48", "O -1.34 -0.75 2.69", "O -0.38 -0.91 -0.44", "O 1.08 -2.30 1.72", "O -0.39 2.41 -0.39", "O 2.02 0.76 -1.30", "O -1.97 0.77 -2.31", "O 0.13 -0.77 -3.07", "O 0.13 2.32 -3.04"], "next_state_found": {"method": "HSE06", "higher_by_eV": {"HSE06": 0.05}, "net_spin_μB": 1, "structure": "One Zr lies on a 6-fold site of Ga, with 6 O at 1.93 to 2.27 Å. One Li lies on a 6-fold site of Ga, with 6 O at 1.98 to 2.16 Å. Those two atoms are 2.97 Å apart. Its largest moments, in μB, are 0.89 on O."}}, {"method": "HSE06", "charge": -1, "stable_for_fermi_levels_eV": [1.19, 4.18], "net_spin_μB": 0, "structure": "One Zr lies on a 6-fold site of Ga, with 6 O at 1.93 to 2.27 Å. One Li lies on a 6-fold site of Ga, with 6 O at 1.94 to 2.39 Å. Those two atoms are 3.06 Å apart.", "energy_eV": {"HSE06": 3175.564}, "of_which_Kumagai_Oba_correction_eV": 0.152, "nearest_atoms": ["Zr -0.01 1.53 0.00", "Li 0.01 -1.53 0.00", "O 0.46 0.15 -1.26", "O 0.47 -3.02 -1.15", "O -1.95 -1.35 -0.31", "O -2.03 1.65 -0.32", "O -0.14 0.25 1.60", "O 0.32 3.25 -1.15", "O 1.96 -1.36 0.85", "O 1.98 1.70 0.74", "O -0.14 -3.04 1.51", "O -0.15 3.24 1.48"], "next_state_found": {"method": "HSE06", "higher_by_eV": {"HSE06": 0.18}, "net_spin_μB": 0, "structure": "One Li lies on a 4-fold site of Ga, with 4 O at 1.84 to 1.96 Å. One Zr lies on a 6-fold site of Ga, with 6 O at 1.91 to 2.30 Å. Those two atoms are 3.21 Å apart."}}], "search": {"charges_tried": [-3, -2, -1, 0, 1, 2, 3], "r2SCAN_relaxations_in_the_small_cell": 448, "r2SCAN_relaxations_in_the_main_cell": 40, "HSE06_relaxations": 14}, "host_crystal": {"lattice": "relaxed in r²SCAN", "primitive_cell_Å": ["0.0000 3.0389 0.0000", "-1.3883 0.0000 5.6397", "6.1273 -1.5195 0.0024"], "atoms_Å": ["Ga 0.7000 0.0000 1.6630", "Ga 4.0390 1.5195 3.9792", "Ga 3.9246 0.0000 1.0480", "Ga 0.8144 1.5195 4.5941", "O 1.1667 0.0000 3.4363", "O 3.5723 1.5195 2.2059", "O 2.0360 0.0000 0.3591", "O 2.7030 1.5195 5.2830", "O 5.0319 0.0000 4.2674", "O -0.2929 1.5195 1.3748"], "static_permittivity_in_r2SCAN_xx_yy_zz": [10.2, 10.4, 12.2], "supercells": {"small": {"atoms": 80, "nearest_image_Å": 9.5}, "main": {"atoms": 170, "nearest_image_Å": 12.6, "matrix": [[-2, -2, -1], [-4, 1, 0], [1, -1, -2]], "k_point": [0.23, -0.188, -0.083]}, "large": {"atoms": 340, "nearest_image_Å": 16.3}}}, "notes_on_the_results": {"notes_with_values_in_HSE06_unless_they_name_another_method": ["Li_Ga–Zr_Ga(+2) has another spin within 0.1 eV, so its spin is undecided.", "Li_Ga(+1) has another spin within 0.1 eV, so its spin is undecided.", "Li_Ga(+2) has a state in which atoms of the host have joined or left their sites to take the further holes, which isn't counted. It would lie under the less positive charges for a Fermi level below 1.05 eV.", "In HSE06 the host traps a hole by itself, 0.24 eV from the band's edge, so a further one that a defect holds no more than 0.05 eV deeper isn't counted."]}, "run_times": ["search of many r²SCAN relaxations, four at a time, in the small cell, 11 runs (80 atoms): 855 to 1,615 s each on 16 vCPUs (AMD EPYC, Intel Xeon).", "r²SCAN relaxation, in the main cell, 41 runs: 52 to 402 s each on 8 vCPUs (AMD EPYC, Intel Xeon).", "HSE06 band edges, in the primitive cell (10 atoms): 16 s on 32 vCPUs (AMD EPYC).", "r²SCAN band edges, in the primitive cell, 2 runs (10 atoms): 4 to 44 s each on 32 vCPUs (AMD EPYC).", "HSE06 relaxation, in the main cell, 15 runs: 7 to 21 s each on one H100.", "r²SCAN relaxation, in the large cell: 58 s on 32 vCPUs (AMD EPYC).", "r²SCAN relaxation, in the large cell, 4 runs: 7 to 13 s each on one H100.", "PBE0 relaxation, in the main cell, 5 runs: 6 to 11 s each on one H100.", "PBE0 band edges, in the primitive cell (10 atoms): 13 s on 32 vCPUs (AMD EPYC)."]}